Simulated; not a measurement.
{"formula": "AgF2", "space_group": "Pbcn", "property": "band gap and magnetic moments under pressure", "method": {"name": "r²SCAN+rVV10, from cells of slightly less and more volume with the shape and atoms relaxed, at 0 K", "program": "dft", "known_error": "In our tests of r²SCAN on nine mostly stiff crystals without moments, the gap's dE/d ln V was on average 1.0 eV from the measured one and its dE/dP 7 meV per GPa, though a soft crystal's error per GPa can be many times that, and those tests say nothing of a magnet's slopes."}, "notes": ["The remaining notes are on the crystal's structure and ground state.", "Without a U, the gap in r²SCAN+rVV10 of a compound with moments on an open d shell can be several times too narrow.", "r²SCAN+rVV10 can choose the wrong magnetic order, or give one to a crystal that really has none."], "caution": "Some of these results are doubtful; see the notes after them.", "values": {"gap_slope_with_pressure_meV_per_GPa": 9.1, "gap_slope_with_log_volume_eV": -0.34, "least_direct_gap_slope_with_log_volume_eV": -0.17, "log_moment_slope_with_log_volume": -0.32, "hydrostatic_bulk_modulus_GPa": 36.9}, "structure": {"cell": {"a": 5.451, "b": 9.987, "c": 5.693}, "sites": [["Ag", "8d", 0.1975, 0.1299, 0.0451], ["F", "4c", 0, 0.2737, 0.25], ["F", "4c", 0, 0.7997, 0.25], ["F", "8d", 0.2145, 0.4533, 0.8704]], "relaxed_in": "r²SCAN+rVV10", "starting_structure": "a calculated one from the Materials Cloud three-dimensional crystals database, as copied in the data set Massive Atomic Diversity"}, "ground_state": {"method": "r²SCAN+rVV10", "program": "dft", "energy_above_hull_meV_per_atom": 47, "band_gap_eV": 0.84, "magnetic_order": "antiferromagnetic"}, "notes_on_the_results": {"notes": ["With 2% less and more volume (steps of 0.02 in ln V), and the shape and atoms relaxed, in the same magnetic order, the pressure changes by +0.78 and −0.70 GPa, which is a bulk modulus of 36.9 GPa. Each 1% of volume changes a by 0.17%, b by 0.84% and c by −0.01%.", "The r²SCAN+rVV10 gap changes by +7 meV when squeezed and by −6 meV when stretched, so dE/d ln V is −0.34 eV and dE/dP is 9.1 meV per GPa.", "The least direct gap changes by +3 meV when squeezed and by −4 meV when stretched, so its dE/d ln V is −0.17 eV and its dE/dP is 4.7 meV per GPa.", "The integral of the spin density's size, which is 0.25 μB per atom, changes by +0.48% when squeezed and by −0.80% when stretched, so d ln m/d ln V is −0.32.", "A slope of under 1 eV in the volume is within the method's error, so even its sign is unsure.", "The remaining notes are on the crystal's structure and ground state.", "The crystal's relaxation moved far from the starting structure.", "The crystal lies 47 meV per atom above another structure of this formula, a measured one (COD 1509321) in space group Pbca."]}, "run_times": {"this_property": ["r²SCAN+rVV10 relaxation in a fixed cell, 8 runs (24 atoms, 144 k-points, spin-polarised): from 27 s (1 step) to 77 s (5 steps) on 16 vCPUs (AMD EPYC), summing to 6.7 min.", "r²SCAN+rVV10 single point with band energies, 3 runs (24 atoms, 144 k-points, bands at 65 k-points, spin-polarised): 29 to 35 s each on 16 vCPUs (AMD EPYC), summing to 97 s.", "Together these used 2.2 vCPU-hours."]}}